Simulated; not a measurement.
{"property": "migration barrier, by several methods", "host": "MoS2", "host_structure": "bulk 2H", "defect": "interstitial O", "charge": 0, "unpaired_electrons": 0, "definition": "The highest point of the lowest path that was found on which the guest can travel without end in at least one direction, counted from the defect's lowest form (a form is a relaxed local minimum), at a fixed charge and spin. As for diffusion in equilibrium, the path needn't pass through that form, though a guest that starts there has to get out of it first. The guest may take a host atom's site while that atom stays beside it (within 3.3 Å for the lowest form, unless the path has a lower one, and about 4.7 Å on the way, or 0.3 Å more in the larger cell). It leaves out the energy to form the defect, and any trapping at others. That path is r²SCAN's, for travel within the (0 0 1) plane. A rough first look in r²SCAN tried the charges +2, 0 and −2, and set aside +2 and −2, for which it had no lowest form that held its carriers. This one was taken as the only one left. It needn't be the stable one at a given Fermi level.", "in_every_method": "The structures are r²SCAN's, in fixed supercells on the host's measured lattice (Physical Review B 65, 092105, 2002), and the other methods' values are at those. A method shares the doubts of those that it builds on. There is no zero-point, thermal or spin–orbit term, and the two functionals have no added dispersion term. The values are for supercells with no spin polarisation, and a state with opposite moments on two parts of the defect can be lower.", "check_against_measurements": "Only the two functionals were set against measurements of anything like this defect. The search can miss a lower form or path, which no later method would mend, and a measured barrier can include trapping or be along a harder direction.", "methods": [{"method": "r²SCAN", "program": "dft", "how": "Plane-wave PAW DFT, on the host's measured lattice (Physical Review B 65, 092105, 2002), with the supercell fixed and all atoms free, but for one far atom in each layer, whose two coordinates along the layer were fixed to keep the layers in register. Forms were relaxed from many starts and joined by climbing-image elastic bands, in r²SCAN at 420 eV, in 72 sites with one mean-value k-point. The search then went on from its low forms and hops in 192 sites with one mean-value k-point. In all it took 135 relaxations and 106 bands in r²SCAN. r²SCAN's barrier is from single points on the deciding structures, at 520 eV with 2×2×2 k-points. Those runs were made earlier, and aren't among the times below.", "known_error": "It missed 10 loosely measured barriers of interstitials, most in nitrides, by 0.43 eV on average (at worst 1.15 too low).", "barrier_eV": 1.68}, {"method": "HSE06", "program": "dft", "how": "r²SCAN's value, plus the change from r²SCAN to HSE06 in self-consistent single points, in 72 sites at 520 eV with one mean-value k-point.", "known_error": "With its own structures it did about as well as r²SCAN on those.", "barrier_eV": 1.86}, {"method": "RPA+ on r²SCAN's orbitals", "program": "dft", "how": "r²SCAN's value, plus the change from r²SCAN to exact exchange with random-phase correlation and a local short-range correction, evaluated once on r²SCAN's orbitals. That is for the whole cell of 72 sites at 500 eV, without the cores' correlation, at the one k-point (½, ½, 0).", "known_error": "It wasn't checked on this sort of defect, and was no nearer than r²SCAN to other guests' measured barriers. Another k-point moved its change by up to 0.24 eV in a test with a small gap, and by 0.03 or less in four others.", "barrier_eV": 1.72, "each_run_with_its_scf": ["26.1 minutes on 32 vCPUs, with 23 GiB", "26.2 minutes on 32 vCPUs, with 23 GiB"]}, {"method": "RPA+ on HSE06's orbitals", "program": "dft", "how": "HSE06's value, plus the change from HSE06 to exact exchange with random-phase correlation and a local short-range correction, evaluated once on HSE06's orbitals. That is for the whole cell of 72 sites at 500 eV, without the cores' correlation, at the one k-point (½, ½, 0).", "known_error": "It wasn't checked on this sort of defect, and was no nearer than r²SCAN to other guests' measured barriers. Other k-points moved its change by up to 0.05 eV in five hops in Si and Ge.", "doubts": ["Some of these results are doubtful; see the notes after them."], "barrier_eV": 1.74, "each_run_with_its_scf": ["30.2 minutes on 32 vCPUs, with 29 GiB", "32.8 minutes on 32 vCPUs, with 29 GiB"], "notes_on_the_results": {"doubts": ["The program warned of gap_may_close, as given below."]}}, {"method": "CCSD(T) embedded in RPA+", "program": "dft", "how": "The value in RPA+ on HSE06's orbitals, plus the change when coupled cluster with singles, doubles and perturbative triples replaces it for 54 electrons on and around 1 O and 6 S, in the same cell and at the same k-point. It keeps about 8 to 11 virtual natural orbitals for each occupied one, with an MP2 correction for more. The rest of the crystal stays in RPA+.", "known_error": "It wasn't checked on this sort of defect, and was no nearer than r²SCAN to other guests' measured barriers. A larger region or more virtual orbitals moved it by up to 0.03 eV in five simple closed-shell hops.", "doubts": ["Some of these results are doubtful; see the notes after them."], "barrier_eV": 1.72, "each_run_with_its_scf_and_rpa": ["76.8 minutes on 32 vCPUs, with 38 GiB", "49.1 minutes on 32 vCPUs, with 39 GiB"], "notes_on_the_results": {"doubts": ["The program warned of gap_may_close, as given below."]}}], "warnings_in_those_runs": {"gap_may_close": "In an SCF for embedding: The band gap may be spurious or overestimated because this calculation uses exact exchange with too few k-points.", "correlation_precision": "With these settings, the correlated method runs partly below double precision."}, "structures": {"about": "r²SCAN's places in the smaller cell, in Å, of the atoms near the change, at the minimum and then at the saddle, where like atoms are paired by nearness. The saddle needn't lie beside the minimum, so the arrows needn't show a single hop, and an atom's periodic image may be nearer to the guest than the place that is shown. A star marks CCSD(T)'s region.", "unit_cell_ang": [[3.169, 0.0, 0.0], [-1.585, 2.744, 0.0], [0.0, 0.0, 12.324]], "supercell_ang": [[9.507, 5.489, 0.0], [0.0, -10.978, 0.0], [0.0, 0.0, -12.324]], "atoms": ["O* 0.00 0.00 0.00 → 0.78 0.45 -0.37", "S* 0.00 0.00 1.46 → 0.07 0.04 1.26", "S* 1.59 0.92 -1.96 → 1.50 0.87 -2.00", "S* -0.01 -1.85 -1.96 → -0.04 -1.83 -1.96", "S* -1.61 0.92 -1.96 → -1.61 0.88 -1.96", "S* 3.14 0.00 1.23 → 3.18 0.02 1.22", "S* 1.57 2.72 1.23 → 1.61 2.74 1.22"]}, "run_times": ["r²SCAN single point, in the DFT code, 2 runs (73 atoms): 12 s each on 16 vCPUs (AMD EPYC).", "HSE06 single point, in the DFT code, 2 runs (73 atoms): 61 s each on 16 vCPUs (AMD EPYC).", "RPA+ single point on r²SCAN's orbitals, in the DFT code, 2 runs (73 atoms): 1,569 to 1,575 s each on 32 vCPUs (AMD EPYC).", "RPA+ single point on HSE06's orbitals, in the DFT code, 2 runs (73 atoms): 1,812 to 1,971 s each on 32 vCPUs (AMD EPYC).", "CCSD(T) within RPA+ single point on HSE06's orbitals, in the DFT code, 2 runs (73 atoms): 2,946 to 4,612 s each on 32 vCPUs (AMD EPYC)."]}